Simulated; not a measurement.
{"series": "Responses to fields and strains: Al0.67Sc0.33N with 8 Y on cation sites, in a cell of 48 formula units, as a film", "what_changes": "the strain", "about": "These values are gathered from the members' own records, and the series may have further members that aren't given here. A pair of members is compared in the methods that have both. The methods disagree on it if two put it in opposite orders, each by more than any stated margin, and it's otherwise too close to tell if one is within that margin. Signs are counted likewise. A percentage is null where the mean size is within the margin. Agreement between methods doesn't show that they're right.", "quantities": [{"quantity": "the wurtzite phase's static permittivity along c", "methods_and_checks": ["DFT, for one domain at 0 K, from structures that the learned potential PET-MAD proposed. Each functional has its own relaxations. Against measurements, the static permittivity of stress-free cells in r²SCAN+rVV10 had errors of −35 to +15% (9 values) in AlN and its alloys."], "members": [{"member": "-3%", "r²SCAN+rVV10": 13.38, "r²SCAN": 13.35, "PBEsol": 14.29, "LDA": 14.18}, {"member": "-2%", "r²SCAN+rVV10": 13.98, "r²SCAN": 13.95, "PBEsol": 15.01, "LDA": 14.88}, {"member": "-1%", "r²SCAN+rVV10": 14.76, "r²SCAN": 14.7, "PBEsol": 15.95, "LDA": 15.84}, {"member": "0%", "r²SCAN+rVV10": 15.77, "r²SCAN": 15.66, "PBEsol": 17.22, "LDA": 17.16}, {"member": "1%", "r²SCAN+rVV10": 17.03, "r²SCAN": 16.85, "PBEsol": 18.89, "LDA": 18.92}, {"member": "2%", "r²SCAN+rVV10": 18.51, "r²SCAN": 18.23, "PBEsol": 21.27, "LDA": 21.84}, {"member": "3%", "r²SCAN+rVV10": 20.76, "r²SCAN": 20.0, "PBEsol": 29.4, "LDA": 34.88}], "agreement": {"margin": 0.05, "all methods": {"on_each_member's_sign": {"agree": 7, "disagree": 0}, "on_each_pair's_order": {"agree": 21, "disagree": 0}}, "r²SCAN against r²SCAN+rVV10": {"on_each_member's_sign": {"agree": 7, "disagree": 0}, "on_each_pair's_order": {"agree": 21, "disagree": 0}, "mean_difference": -0.207, "mean_absolute_difference_as_percent_of_the_mean_size": 1.3, "mean_absolute_difference_in_changes_between_members_as_percent_of_their_mean_size": 8.4}, "PBEsol against r²SCAN+rVV10": {"on_each_member's_sign": {"agree": 7, "disagree": 0}, "on_each_pair's_order": {"agree": 21, "disagree": 0}, "mean_difference": 2.55, "mean_absolute_difference_as_percent_of_the_mean_size": 15.6, "mean_absolute_difference_in_changes_between_members_as_percent_of_their_mean_size": 81.6}, "LDA against r²SCAN+rVV10": {"on_each_member's_sign": {"agree": 7, "disagree": 0}, "on_each_pair's_order": {"agree": 21, "disagree": 0}, "mean_difference": 3.36, "mean_absolute_difference_as_percent_of_the_mean_size": 20.6, "mean_absolute_difference_in_changes_between_members_as_percent_of_their_mean_size": 136.3}}}, {"quantity": "the wurtzite phase's e33, in C/m²", "methods_and_checks": ["DFT, for one domain at 0 K, from structures that the learned potential PET-MAD proposed. Each functional has its own relaxations. Against measurements, the constants e of stress-free cells in r²SCAN+rVV10 had errors of −13 to +24% (14 values) in AlN and its alloys."], "members": [{"member": "-3%", "r²SCAN+rVV10": 2.02, "r²SCAN": 1.9, "PBEsol": 2.16, "LDA": 2.33}, {"member": "-2%", "r²SCAN+rVV10": 2.32, "r²SCAN": 2.2, "PBEsol": 2.49, "LDA": 2.66}, {"member": "-1%", "r²SCAN+rVV10": 2.62, "r²SCAN": 2.51, "PBEsol": 2.84, "LDA": 3.01}, {"member": "0%", "r²SCAN+rVV10": 2.94, "r²SCAN": 2.82, "PBEsol": 3.2, "LDA": 3.38}, {"member": "1%", "r²SCAN+rVV10": 3.24, "r²SCAN": 3.12, "PBEsol": 3.57, "LDA": 3.75}, {"member": "2%", "r²SCAN+rVV10": 3.54, "r²SCAN": 3.4, "PBEsol": 3.99, "LDA": 4.24}, {"member": "3%", "r²SCAN+rVV10": 3.95, "r²SCAN": 3.75, "PBEsol": 3.11, "LDA": 4.37}], "agreement": {"margin": 0.015, "all methods": {"on_each_member's_sign": {"agree": 7, "disagree": 0}, "on_each_pair's_order": {"agree": 18, "disagree": 3}}, "r²SCAN against r²SCAN+rVV10": {"on_each_member's_sign": {"agree": 7, "disagree": 0}, "on_each_pair's_order": {"agree": 21, "disagree": 0}, "mean_difference": -0.133, "mean_absolute_difference_as_percent_of_the_mean_size": 4.5, "mean_absolute_difference_in_changes_between_members_as_percent_of_their_mean_size": 3.5}, "PBEsol against r²SCAN+rVV10": {"on_each_member's_sign": {"agree": 7, "disagree": 0}, "on_each_pair's_order": {"agree": 18, "disagree": 3}, "mean_difference": 0.104, "mean_absolute_difference_as_percent_of_the_mean_size": 11.7, "mean_absolute_difference_in_changes_between_members_as_percent_of_their_mean_size": 49.0}, "LDA against r²SCAN+rVV10": {"on_each_member's_sign": {"agree": 7, "disagree": 0}, "on_each_pair's_order": {"agree": 21, "disagree": 0}, "mean_difference": 0.444, "mean_absolute_difference_as_percent_of_the_mean_size": 15.1, "mean_absolute_difference_in_changes_between_members_as_percent_of_their_mean_size": 17.6}}}, {"quantity": "the wurtzite phase's d33 with its plane clamped, in pm/V", "methods_and_checks": ["DFT, for one domain at 0 K, from structures that the learned potential PET-MAD proposed. Each functional has its own relaxations. Against measurements, the constants d of stress-free cells in r²SCAN+rVV10 had errors of −22 to +28% (9 values) in AlN and its alloys."], "members": [{"member": "-3%", "r²SCAN+rVV10": 9.3, "r²SCAN": 8.67, "PBEsol": 11.01, "LDA": 11.65}, {"member": "-2%", "r²SCAN+rVV10": 11.65, "r²SCAN": 10.95, "PBEsol": 14.06, "LDA": 14.7}, {"member": "-1%", "r²SCAN+rVV10": 14.39, "r²SCAN": 13.59, "PBEsol": 17.67, "LDA": 18.29}, {"member": "0%", "r²SCAN+rVV10": 17.49, "r²SCAN": 16.56, "PBEsol": 21.83, "LDA": 22.37}, {"member": "1%", "r²SCAN+rVV10": 20.75, "r²SCAN": 19.73, "PBEsol": 26.32, "LDA": 26.6}, {"member": "2%", "r²SCAN+rVV10": 24.19, "r²SCAN": 22.96, "PBEsol": 31.79, "LDA": 32.14}, {"member": "3%", "r²SCAN+rVV10": 29.28, "r²SCAN": 27.35, "PBEsol": 26.71, "LDA": 33.1}], "agreement": {"margin": 0.05, "all methods": {"on_each_member's_sign": {"agree": 7, "disagree": 0}, "on_each_pair's_order": {"agree": 20, "disagree": 1}}, "r²SCAN against r²SCAN+rVV10": {"on_each_member's_sign": {"agree": 7, "disagree": 0}, "on_each_pair's_order": {"agree": 21, "disagree": 0}, "mean_difference": -1.03, "mean_absolute_difference_as_percent_of_the_mean_size": 5.7, "mean_absolute_difference_in_changes_between_members_as_percent_of_their_mean_size": 5.7}, "PBEsol against r²SCAN+rVV10": {"on_each_member's_sign": {"agree": 7, "disagree": 0}, "on_each_pair's_order": {"agree": 20, "disagree": 1}, "mean_difference": 3.19, "mean_absolute_difference_as_percent_of_the_mean_size": 21.6, "mean_absolute_difference_in_changes_between_members_as_percent_of_their_mean_size": 43.9}, "LDA against r²SCAN+rVV10": {"on_each_member's_sign": {"agree": 7, "disagree": 0}, "on_each_pair's_order": {"agree": 21, "disagree": 0}, "mean_difference": 4.54, "mean_absolute_difference_as_percent_of_the_mean_size": 25.0, "mean_absolute_difference_in_changes_between_members_as_percent_of_their_mean_size": 25.7}}}, {"quantity": "the wurtzite phase's thickness coupling kt², in %", "methods_and_checks": ["DFT, for one domain at 0 K, from structures that the learned potential PET-MAD proposed. Each functional has its own relaxations. Against measurements, the coupling of stress-free cells in r²SCAN+rVV10 had errors of −4 to +94% (7 values) in AlN and its alloys."], "members": [{"member": "-3%", "r²SCAN+rVV10": 13.7, "r²SCAN": 12.2, "PBEsol": 15.8, "LDA": 17.8}, {"member": "-2%", "r²SCAN+rVV10": 17.9, "r²SCAN": 16.3, "PBEsol": 20.9, "LDA": 22.9}, {"member": "-1%", "r²SCAN+rVV10": 22.4, "r²SCAN": 20.8, "PBEsol": 26.2, "LDA": 28.2}, {"member": "0%", "r²SCAN+rVV10": 26.9, "r²SCAN": 25.2, "PBEsol": 31.4, "LDA": 33.2}, {"member": "1%", "r²SCAN+rVV10": 30.9, "r²SCAN": 29.2, "PBEsol": 35.9, "LDA": 37.3}, {"member": "2%", "r²SCAN+rVV10": 34.3, "r²SCAN": 32.6, "PBEsol": 40.3, "LDA": 41.3}, {"member": "3%", "r²SCAN+rVV10": 38.6, "r²SCAN": 36.6, "PBEsol": 24.2, "LDA": 31.9}], "agreement": {"margin": 0.15, "all methods": {"on_each_member's_sign": {"agree": 7, "disagree": 0}, "on_each_pair's_order": {"agree": 17, "disagree": 4}}, "r²SCAN against r²SCAN+rVV10": {"on_each_member's_sign": {"agree": 7, "disagree": 0}, "on_each_pair's_order": {"agree": 21, "disagree": 0}, "mean_difference": -1.69, "mean_absolute_difference_as_percent_of_the_mean_size": 6.4, "mean_absolute_difference_in_changes_between_members_as_percent_of_their_mean_size": 1.6}, "PBEsol against r²SCAN+rVV10": {"on_each_member's_sign": {"agree": 7, "disagree": 0}, "on_each_pair's_order": {"agree": 17, "disagree": 4}, "mean_difference": 1.43, "mean_absolute_difference_as_percent_of_the_mean_size": 21.0, "mean_absolute_difference_in_changes_between_members_as_percent_of_their_mean_size": 59.1}, "LDA against r²SCAN+rVV10": {"on_each_member's_sign": {"agree": 7, "disagree": 0}, "on_each_pair's_order": {"agree": 18, "disagree": 3}, "mean_difference": 3.99, "mean_absolute_difference_as_percent_of_the_mean_size": 22.4, "mean_absolute_difference_in_changes_between_members_as_percent_of_their_mean_size": 40.5}}}, {"quantity": "the wurtzite phase's C33, in GPa", "methods_and_checks": ["DFT, for one domain at 0 K, from structures that the learned potential PET-MAD proposed. Each functional has its own relaxations. Against measurements, the stiffness of stress-free cells in r²SCAN+rVV10 had errors of −16 to +14% (19 values) in AlN and its alloys."], "members": [{"member": "-3%", "r²SCAN+rVV10": 217.0, "r²SCAN": 219.0, "PBEsol": 196.0, "LDA": 200.0}, {"member": "-2%", "r²SCAN+rVV10": 199.0, "r²SCAN": 201.0, "PBEsol": 177.0, "LDA": 181.0}, {"member": "-1%", "r²SCAN+rVV10": 182.0, "r²SCAN": 185.0, "PBEsol": 161.0, "LDA": 165.0}, {"member": "0%", "r²SCAN+rVV10": 168.0, "r²SCAN": 170.0, "PBEsol": 147.0, "LDA": 151.0}, {"member": "1%", "r²SCAN+rVV10": 156.0, "r²SCAN": 158.0, "PBEsol": 135.0, "LDA": 141.0}, {"member": "2%", "r²SCAN+rVV10": 146.0, "r²SCAN": 148.0, "PBEsol": 126.0, "LDA": 132.0}, {"member": "3%", "r²SCAN+rVV10": 135.0, "r²SCAN": 137.0, "PBEsol": 117.0, "LDA": 132.0}], "agreement": {"margin": 1.5, "all methods": {"on_each_member's_sign": {"agree": 7, "disagree": 0}, "on_each_pair's_order": {"agree": 20, "disagree": 0, "too_close_to_tell": 1}}, "r²SCAN against r²SCAN+rVV10": {"on_each_member's_sign": {"agree": 7, "disagree": 0}, "on_each_pair's_order": {"agree": 21, "disagree": 0}, "mean_difference": 2.14, "mean_absolute_difference_as_percent_of_the_mean_size": 1.2, "mean_absolute_difference_in_changes_between_members_as_percent_of_their_mean_size": 0.8}, "PBEsol against r²SCAN+rVV10": {"on_each_member's_sign": {"agree": 7, "disagree": 0}, "on_each_pair's_order": {"agree": 21, "disagree": 0}, "mean_difference": -20.6, "mean_absolute_difference_as_percent_of_the_mean_size": 12.0, "mean_absolute_difference_in_changes_between_members_as_percent_of_their_mean_size": 3.7}, "LDA against r²SCAN+rVV10": {"on_each_member's_sign": {"agree": 7, "disagree": 0}, "on_each_pair's_order": {"agree": 20, "disagree": 0, "too_close_to_tell": 1}, "mean_difference": -14.4, "mean_absolute_difference_as_percent_of_the_mean_size": 8.4, "mean_absolute_difference_in_changes_between_members_as_percent_of_their_mean_size": 14.0}}}]}